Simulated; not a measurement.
{"formula": "Sc3Sb2", "space_group": "Pnma", "property": "electric field gradients and quadrupole couplings", "method": {"name": "r²SCAN", "program": "dft", "known_error": "In our tests on 74 crystals, none a known magnet or with a U, 83 quadrupole couplings lay typically 10% from the measured ones, but small ones can be far off, and in four salts with nearly degenerate d orbitals Fe's Mössbauer splittings were mostly 1.6 to 3 times too large."}, "notes": ["The gradients are for atoms at rest. Vzz is the tensor's principal value of largest size. A coupling is the size of eQVzz/h, for the isotope's tabulated quadrupole moment Q (Stone, IAEA, INDC(NDS)-0833, 2021). A site's number counts its element's sites in the structure's order.", "Spin–orbit coupling is left out, which can move the gradients at and beside Sb. In our tests it moved some heavy elements' by next to nothing, and Bi's in Bi₂Se₃ by over half.", "The gradients are those of the magnetic state, whose order, uneven filling of the orbitals or slight distortion can give a site a gradient or an asymmetry that the structure's symmetry forbids. Where it makes a site's atoms differ, the largest is given. An NQR line leaves out the hyperfine field of that order, which would split it."], "caution": "Some of these results are doubtful; see the notes after them.", "values": {"sites": {"Sc1": {"Vzz_1e21_V_per_m2": -0.45, "asymmetry": 0.75, "isotope": "45Sc", "quadrupole_coupling_size_MHz": 2.38, "highest_NQR_line_MHz": 0.479}, "Sc2": {"Vzz_1e21_V_per_m2": -1.41, "asymmetry": 0.98, "isotope": "45Sc", "quadrupole_coupling_size_MHz": 7.51, "highest_NQR_line_MHz": 1.44}, "Sc3": {"Vzz_1e21_V_per_m2": -1.34, "asymmetry": 0.88, "isotope": "45Sc", "quadrupole_coupling_size_MHz": 7.14, "highest_NQR_line_MHz": 1.4}, "Sb1": {"Vzz_1e21_V_per_m2": 8.09, "asymmetry": 0.02, "Vzz_axis": "at 54° to its shortest bond (to Sc)", "isotope": "121Sb", "quadrupole_coupling_size_MHz": 106, "highest_NQR_line_MHz": 31.9}, "Sb2": {"Vzz_1e21_V_per_m2": 2.03, "asymmetry": 0.62, "Vzz_axis": "at 81° to its shortest bond (to Sc)", "isotope": "121Sb", "quadrupole_coupling_size_MHz": 26.7, "highest_NQR_line_MHz": 7.52}}}, "structure": {"cell": {"a": 11.136, "b": 4.104, "c": 10.775}, "sites": [["Sc", "4c", 0.0484, 0.25, 0.1317], ["Sc", "4c", 0.2266, 0.25, 0.7901], ["Sc", "4c", 0.3663, 0.25, 0.0649], ["Sb", "4c", 0.3122, 0.25, 0.4923], ["Sb", "4c", 0.4856, 0.25, 0.823]], "relaxed_in": "r²SCAN", "starting_structure": "a guess, made by putting other elements into another crystal's structure, and relaxing or resizing it with learned potentials"}, "ground_state": {"method": "r²SCAN", "program": "dft", "energy_above_hull_meV_per_atom": 42, "magnetic_order": "ferromagnetic", "kind_of_order_is_decided_in_this_method": false}, "notes_on_the_results": {"notes": ["By Löwdin's projections, Sb1's p orbital along the axis of Vzz holds 1.34 electrons, and the two across it 1.38 each on average; Sb2's p orbital along the axis of Vzz holds 1.39 electrons, and the two across it 1.38 each on average. These counts move charge from anions to cations, so they compare only between sites with like neighbours, and to about 0.03 electron. In our tests an imbalance of under 0.2 electron followed the gradient poorly.", "At Sc1, Sc2 and Sc3, a coarser mesh of k-points may change the gradient by up to a quarter, or by 0.04 × 10²¹ V/m² where it is small.", "Where the asymmetry is near 1, Vzz's sign and axis say little.", "The remaining notes are on the crystal's structure and ground state.", "Learned potentials relaxed some other structures of this formula and put them higher, and DFT didn't calculate them, so one may still be lower.", "The magnetic order is undecided, since the lowest states are too close to rank with confidence. DFT often gives a metal weak moments that the real one lacks, so this one's may not be real."]}, "run_times": {"this_property": ["r²SCAN single point with electric field gradients, 2 runs (20 atoms, spin-polarised): 2.4 min (192 k-points) and 3.3 min (400 k-points) on 16 vCPUs (Intel Xeon).", "r²SCAN single point (20 atoms, 192 k-points, spin-polarised): 79 s on 16 vCPUs (AMD EPYC).", "Together these used 1.9 vCPU-hours."]}}